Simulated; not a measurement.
{"series": "Guests as interstitials at the (111) twin boundary of NiSi (MnP type)", "what_changes": "the guest", "about": "These values are gathered from the members' own records, and the series may have further members that aren't given here. A pair of members is compared in the methods that have both. The methods disagree on it if two put it in opposite orders, each by more than any stated margin, and it's otherwise too close to tell if one is within that margin. Signs are counted likewise. A percentage is null where the mean size is within the margin. Agreement between methods doesn't show that they're right.", "quantities": [{"quantity": "segregation energy, in eV: the guest's lowest form at the boundary less its lowest in the bulk, so negative where it's bound", "methods_and_checks": ["r²SCAN relaxations, from a learned potential's search, with the other methods as single points on those structures, scaled to their own lattices. They're at 0 K, with one guest in a small periodic cell. A guest is kept to its named sort of site, in the bulk too, though it may prefer another. In our tests on 6 cases in conducting compounds, twice the area moved the lowest segregation energy by 0.03 eV on average (3% of the mean size, and at most 0.05 eV), and the change in the work of separation by 0.02 eV on average (2% of the mean size, and at most 0.03 eV). Harder searches on other potentials found a form over 0.05 eV lower, in the bulk or at the boundary, in 1 of 20 random cases, and on the faces in 1 of 20. The wider cells were of NiAl, RuAl and TiN, the searches were in those, ZrN and TaN, and neither had a silicide or an antisite. An added guest in a conducting compound has many forms. Too few measurements could be compared to pass or fail our segregation energies in conducting compounds. Against the only one, a loosely measured free energy in NiAl, r²SCAN bound the guest too strongly, by 438% of the measured size."], "members": [{"member": "H as an interstitial", "r²SCAN": -0.81, "PBEsol": -0.79, "RPBE": -0.71}, {"member": "B as an interstitial", "r²SCAN": -1.77, "PBEsol": -1.73, "RPBE": -1.56}, {"member": "C as an interstitial", "r²SCAN": -1.7, "PBEsol": -1.77, "RPBE": -1.47}, {"member": "N as an interstitial", "r²SCAN": -1.1, "PBEsol": -1.2, "RPBE": -0.95}, {"member": "O as an interstitial", "r²SCAN": -1.97, "PBEsol": -1.68, "RPBE": -1.77}, {"member": "F as an interstitial", "r²SCAN": -1.65, "PBEsol": -1.85, "RPBE": -1.5}], "agreement": {"margin": 0.05, "all methods": {"on_each_member's_sign": {"agree": 6, "disagree": 0}, "on_each_pair's_order": {"agree": 9, "disagree": 3, "too_close_to_tell": 3}}, "PBEsol against r²SCAN": {"on_each_member's_sign": {"agree": 6, "disagree": 0}, "on_each_pair's_order": {"agree": 9, "disagree": 3, "too_close_to_tell": 3}, "mean_difference": -0.00333, "mean_absolute_difference_as_percent_of_the_mean_size": 8.0, "mean_absolute_difference_in_changes_between_members_as_percent_of_their_mean_size": 37.7}, "RPBE against r²SCAN": {"on_each_member's_sign": {"agree": 6, "disagree": 0}, "on_each_pair's_order": {"agree": 14, "disagree": 0, "too_close_to_tell": 1}, "mean_difference": 0.173, "mean_absolute_difference_as_percent_of_the_mean_size": 11.6, "mean_absolute_difference_in_changes_between_members_as_percent_of_their_mean_size": 11.2}}}, {"quantity": "change in the ideal work of separation, in eV for each guest, when the boundary is parted into two free faces, with the guest in its lowest form on or just under either face", "methods_and_checks": ["r²SCAN relaxations, from a learned potential's search, with the other methods as single points on those structures, scaled to their own lattices. They're at 0 K, with one guest in a small periodic cell. A guest is kept to its named sort of site, in the bulk too, though it may prefer another. In our tests on 6 cases in conducting compounds, twice the area moved the lowest segregation energy by 0.03 eV on average (3% of the mean size, and at most 0.05 eV), and the change in the work of separation by 0.02 eV on average (2% of the mean size, and at most 0.03 eV). Harder searches on other potentials found a form over 0.05 eV lower, in the bulk or at the boundary, in 1 of 20 random cases, and on the faces in 1 of 20. The wider cells were of NiAl, RuAl and TiN, the searches were in those, ZrN and TaN, and neither had a silicide or an antisite. An added guest in a conducting compound has many forms. Too few measurements could be compared to pass or fail our changes to cohesion in conducting compounds. r²SCAN had the right sign for 0 of 2 guests that mechanical tests find to strengthen NiAl's boundaries, or for 2 of 2 with the guest left where the cut finds it. No other compound was checked."], "members": [{"member": "H as an interstitial", "r²SCAN": -0.98, "PBEsol": -0.73, "RPBE": -0.95}, {"member": "B as an interstitial", "r²SCAN": -0.48, "PBEsol": -0.35, "RPBE": -0.39}, {"member": "C as an interstitial", "r²SCAN": -0.7, "PBEsol": -0.41, "RPBE": -0.76}, {"member": "N as an interstitial", "r²SCAN": -1.52, "PBEsol": -1.41, "RPBE": -1.62}, {"member": "O as an interstitial", "r²SCAN": -1.78, "PBEsol": -1.99, "RPBE": -1.84}, {"member": "F as an interstitial", "r²SCAN": -3.62, "PBEsol": -3.46, "RPBE": -3.58}], "agreement": {"margin": 0.05, "all methods": {"on_each_member's_sign": {"agree": 6, "disagree": 0}, "on_each_pair's_order": {"agree": 15, "disagree": 0}}, "PBEsol against r²SCAN": {"on_each_member's_sign": {"agree": 6, "disagree": 0}, "on_each_pair's_order": {"agree": 15, "disagree": 0}, "mean_difference": 0.122, "mean_absolute_difference_as_percent_of_the_mean_size": 12.7, "mean_absolute_difference_in_changes_between_members_as_percent_of_their_mean_size": 15.1}, "RPBE against r²SCAN": {"on_each_member's_sign": {"agree": 6, "disagree": 0}, "on_each_pair's_order": {"agree": 15, "disagree": 0}, "mean_difference": -0.01, "mean_absolute_difference_as_percent_of_the_mean_size": 4.2, "mean_absolute_difference_in_changes_between_members_as_percent_of_their_mean_size": 6.9}}}]}